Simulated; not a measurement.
{"formula": "Ba2Ag", "space_group": "C2/m", "property": "magnetic moments under pressure", "method": {"name": "r²SCAN, from cells of slightly less and more volume with the shape and atoms relaxed, at 0 K", "program": "dft", "known_error": "In our tests of r²SCAN on three strongly magnetic metals, the net moment's fall with pressure was within 12% of the measured one in two of them, but three times too small in YFe₂, and in 29 crystals whose d ln m/d ln V was 1 or more, another meta-GGA found no magnetic order in half, and typically differed by a factor of two in the rest."}, "caution": "The crystal's structure or ground state is in some doubt; see the notes after the results.", "values": {"log_moment_slope_with_log_volume": 0.1, "hydrostatic_bulk_modulus_GPa": 13.1}, "structure": {"cell": {"a": 15.395, "b": 4.535, "c": 10.179, "beta": 128.55}, "sites": [["Ba", "4i", 0.0872, 0, 0.3988], ["Ba", "4i", 0.3314, 0, 0.9252], ["Ag", "4i", 0.39, 0, 0.3251]], "relaxed_in": "r²SCAN", "starting_structure": "a calculated one from the Alexandria database"}, "ground_state": {"method": "r²SCAN", "program": "dft", "energy_above_hull_meV_per_atom": 3, "magnetic_order": "ferromagnetic", "kind_of_order_is_decided_in_this_method": false}, "notes_on_the_results": {"notes": ["With 2% less and more volume (steps of 0.02 in ln V), and the shape and atoms relaxed, in the same magnetic order, the pressure changes by +0.27 and −0.25 GPa, which is a bulk modulus of 13.1 GPa. Each 1% of volume changes a by 0.41%, b by 0.29% and c by 0.39%, and the angles too.", "The integral of the spin density's size, which is 0.29 μB per atom, changes by −0.21% when squeezed and by +0.20% when stretched, so d ln m/d ln V is 0.10. The net moment changes by −0.010 and +0.012 μB per formula unit.", "The remaining notes are on the crystal's structure and ground state.", "The magnetic order is undecided, since no order with opposed spins was tried. DFT often gives a metal weak moments that the real one lacks, so this one's may not be real."]}, "run_times": {"this_property": ["r²SCAN relaxation in a fixed cell, 7 runs (6 atoms, 375 k-points, spin-polarised): from 22 s (1 step) to 2.4 min (3 steps) on 16 vCPUs, summing to 8.3 min."]}}